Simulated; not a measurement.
{"series": "A molecule breaks one of a surface atom's bonds (the etchant: HX; the proton's relay: none; the surface: Si(100)-(2×1), with one X on each dimer atom; the site: 1; the bond: to *SiX (a dimer bond); the atom's end groups: X; the atom's bonds to the solid: 3; the atom's replaced neighbours: 2 Ge)", "what_changes": "the halogen X", "about": "These values are gathered from the members' own records, and the series may have further members that aren't given here. A pair of members is compared in the methods that have both. The methods disagree on it if two put it in opposite orders, each by more than any stated margin, and it's otherwise too close to tell if one is within that margin. Signs are counted likewise. A percentage is null where the mean size is within the margin. Agreement between methods doesn't show that they're right.", "quantities": [{"quantity": "the adsorption energy, in eV", "methods_and_checks": ["Plane-wave PAW DFT on slabs in the DFT code, with no zero-point terms. A learned potential proposed the structures, r²SCAN+rVV10 converged them, and any other method is a single point on those. Where 17 saddles from the same search were set against experiments, mostly for small molecules on silicon and metals, r²SCAN+rVV10's energy from the gas was off by 0.38 eV on average (70% of their mean size), and too low in 16. Against seven measured activation energies of eliminations from silanes, halodisilanes and germanes in the gas, r²SCAN+rVV10 with zero-point terms was off by 0.18 eV on average (8%), and missed our mark on the changes between like reactions (0.28 eV off, or about 100% of their mean size). On those molecules ωB97M-V (7%) and CCSD(T) (5%) met our marks. The highest step of one atom's removal didn't predict the measured activation energies of eight whole etches of Si and SiO₂, and missed our mark. Three of those, all by halogens or their atoms, had a stage for which no path to a stable product was found, and the other five were off by 0.8 eV on average (about 80%). RPBE has no dispersion term, so can put a state that dispersion binds, as it does a large adsorbed molecule, far too high. The methods' agreement is therefore also counted without it."], "members": [{"member": "F", "r²SCAN+rVV10": -0.42, "HSE06-D3(BJ)": -0.32, "rev-vdW-DF2": -0.33, "RPBE": -0.01, "ωB97M-V": -0.4}, {"member": "Cl", "r²SCAN+rVV10": -0.15, "HSE06-D3(BJ)": -0.17, "rev-vdW-DF2": -0.14, "RPBE": 0.05, "ωB97M-V": -0.15}], "agreement": {"margin": 0.03, "all methods but RPBE": {"on_each_member's_sign": {"agree": 2, "disagree": 0}, "on_each_pair's_order": {"agree": 1, "disagree": 0}}, "all methods": {"on_each_member's_sign": {"agree": 0, "disagree": 1, "too_close_to_tell": 1}, "on_each_pair's_order": {"agree": 1, "disagree": 0}}, "HSE06-D3(BJ) against r²SCAN+rVV10": {"on_each_member's_sign": {"agree": 2, "disagree": 0}, "on_each_pair's_order": {"agree": 1, "disagree": 0}, "mean_difference": 0.04, "mean_absolute_difference_as_percent_of_the_mean_size": 21.1, "mean_absolute_difference_in_changes_between_members_as_percent_of_their_mean_size": 44.4}, "rev-vdW-DF2 against r²SCAN+rVV10": {"on_each_member's_sign": {"agree": 2, "disagree": 0}, "on_each_pair's_order": {"agree": 1, "disagree": 0}, "mean_difference": 0.05, "mean_absolute_difference_as_percent_of_the_mean_size": 17.5, "mean_absolute_difference_in_changes_between_members_as_percent_of_their_mean_size": 29.6}, "ωB97M-V against r²SCAN+rVV10": {"on_each_member's_sign": {"agree": 2, "disagree": 0}, "on_each_pair's_order": {"agree": 1, "disagree": 0}, "mean_difference": 0.01, "mean_absolute_difference_as_percent_of_the_mean_size": 3.5, "mean_absolute_difference_in_changes_between_members_as_percent_of_their_mean_size": 7.4}, "RPBE against r²SCAN+rVV10": {"on_each_member's_sign": {"agree": 0, "disagree": 1, "too_close_to_tell": 1}, "on_each_pair's_order": {"agree": 1, "disagree": 0}, "mean_difference": 0.305, "mean_absolute_difference_as_percent_of_the_mean_size": 107.0, "mean_absolute_difference_in_changes_between_members_as_percent_of_their_mean_size": 77.8}}}, {"quantity": "the reaction energy, in eV", "methods_and_checks": ["Plane-wave PAW DFT on slabs in the DFT code, with no zero-point terms. A learned potential proposed the structures, r²SCAN+rVV10 converged them, and any other method is a single point on those. Where 17 saddles from the same search were set against experiments, mostly for small molecules on silicon and metals, r²SCAN+rVV10's energy from the gas was off by 0.38 eV on average (70% of their mean size), and too low in 16. Against seven measured activation energies of eliminations from silanes, halodisilanes and germanes in the gas, r²SCAN+rVV10 with zero-point terms was off by 0.18 eV on average (8%), and missed our mark on the changes between like reactions (0.28 eV off, or about 100% of their mean size). On those molecules ωB97M-V (7%) and CCSD(T) (5%) met our marks. The highest step of one atom's removal didn't predict the measured activation energies of eight whole etches of Si and SiO₂, and missed our mark. Three of those, all by halogens or their atoms, had a stage for which no path to a stable product was found, and the other five were off by 0.8 eV on average (about 80%). RPBE has no dispersion term, so can put a state that dispersion binds, as it does a large adsorbed molecule, far too high. The methods' agreement is therefore also counted without it."], "members": [{"member": "F", "r²SCAN+rVV10": -1.7, "HSE06-D3(BJ)": -1.42, "rev-vdW-DF2": -1.47, "RPBE": -0.91, "ωB97M-V": -1.74}, {"member": "Cl", "note": "It's to the lowest product found. The first search's product gives -0.13 eV in r²SCAN+rVV10. ", "r²SCAN+rVV10": -0.34, "HSE06-D3(BJ)": -0.32, "rev-vdW-DF2": -0.24, "RPBE": 0.7, "ωB97M-V": -0.51}], "agreement": {"margin": 0.03, "all methods but RPBE": {"on_each_member's_sign": {"agree": 2, "disagree": 0}, "on_each_pair's_order": {"agree": 1, "disagree": 0}}, "all methods": {"on_each_member's_sign": {"agree": 1, "disagree": 1}, "on_each_pair's_order": {"agree": 1, "disagree": 0}}, "HSE06-D3(BJ) against r²SCAN+rVV10": {"on_each_member's_sign": {"agree": 2, "disagree": 0}, "on_each_pair's_order": {"agree": 1, "disagree": 0}, "mean_difference": 0.15, "mean_absolute_difference_as_percent_of_the_mean_size": 14.7, "mean_absolute_difference_in_changes_between_members_as_percent_of_their_mean_size": 19.1}, "rev-vdW-DF2 against r²SCAN+rVV10": {"on_each_member's_sign": {"agree": 2, "disagree": 0}, "on_each_pair's_order": {"agree": 1, "disagree": 0}, "mean_difference": 0.165, "mean_absolute_difference_as_percent_of_the_mean_size": 16.2, "mean_absolute_difference_in_changes_between_members_as_percent_of_their_mean_size": 9.6}, "ωB97M-V against r²SCAN+rVV10": {"on_each_member's_sign": {"agree": 2, "disagree": 0}, "on_each_pair's_order": {"agree": 1, "disagree": 0}, "mean_difference": -0.105, "mean_absolute_difference_as_percent_of_the_mean_size": 10.3, "mean_absolute_difference_in_changes_between_members_as_percent_of_their_mean_size": 9.6}, "RPBE against r²SCAN+rVV10": {"on_each_member's_sign": {"agree": 1, "disagree": 1}, "on_each_pair's_order": {"agree": 1, "disagree": 0}, "mean_difference": 0.915, "mean_absolute_difference_as_percent_of_the_mean_size": 89.7, "mean_absolute_difference_in_changes_between_members_as_percent_of_their_mean_size": 18.4}}}]}